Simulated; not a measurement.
{"formula": "Sr2PbO4", "space_group": "Pbam", "property": "large polarons", "method": {"name": "r²SCAN, by Fröhlich's model and Feynman's solution of it, from the band masses, the Born charges and the vibrations at Γ", "program": "dft", "known_error": "In our tests on six simple semiconductors and halides, the electrons' coupling lay within 20% of the value that follows from measurements in five (listed by Devreese, arXiv:cond-mat/0004497) and was half of it in CuCl (whose measured phonon we took from memory), and holes, edges of d or f bands and compounds of Pb, Bi or Po weren't tested."}, "notes": ["Spin–orbit coupling is left out. Where an edge is made of the levels of Pb, other than s levels, it can change that carrier's mass severalfold, and the other values change with the mass.", "Masses are in electron masses, at the polar phonons' energy from each band edge, and α is the Fröhlich coupling. The model leaves out short-range forces, which can trap a carrier whatever its α.", "Here k is in the reciprocal vectors of the cell that is given.", "The remaining notes are on the crystal's structure and ground state.", "The gap in r²SCAN is typically 20 to 30% too narrow, by our tests."], "caution": "The crystal's structure or ground state is in some doubt; see the notes after the results.", "structure": {"cell": {"a": 6.168, "b": 10.132, "c": 3.512}, "sites": [["Sr", "4g", 0.0742, 0.3191, 0], ["Pb", "2b", 0, 0, 0.5], ["O", "4g", 0.2247, 0.0508, 0], ["O", "4h", 0.1329, 0.8072, 0.5]], "relaxed_in": "r²SCAN", "starting_structure": "a measured one from the Crystallography Open Database"}, "values": {"electron_frohlich_coupling": 1.64, "electron_polaron_binding_meV": 91, "electron_polaron_mass_m_e": 0.56, "hole_frohlich_coupling": 5.01, "hole_polaron_binding_meV": 295, "hole_polaron_mass_m_e": null, "mean_longitudinal_polar_phonon_meV": 54}, "ground_state": {"method": "r²SCAN", "program": "dft", "energy_above_hull_meV_per_atom": 0, "magnetic_order": "none"}, "notes_on_the_results": {"notes": ["ε∞ is 4.25 and ε₀ is 13.6, and 1/ε∞ − 1/ε₀, as a mean over directions, is 0.161. The longitudinal polar modes that screen most lie between 39 and 68 meV.", "Electrons, at Γ: the conductivity mass is 0.41, and α uses ⟨√m⟩² = 0.40. Summed over the polar modes, α is 1.64, and with a mean phonon of 54 meV the length √(ħ/2mω) is 13.2 Å. The polaron is bound by 90.7 meV, and its mass is 0.56.", "Holes, at the zone-boundary point k = (0, 0, 0.5): the conductivity mass is 3.6, and α uses ⟨√m⟩² = 3.8. Summed over the polar modes, α is 5.01, and with a mean phonon of 55 meV the length √(ħ/2mω) is 4.3 Å. The polaron is bound by 295 meV, and its mass is 21. With the band's anisotropy, the coupling adds to the polaron's mass, to first order, as α = 6.48 would in a round band. By direction and band, the masses run from about 1.3 to 10 or more, so one mass stands for them only roughly. The polaron's mass counts as no value, since at so strong a coupling it rises steeply with any error in α, and the carrier may trap itself.", "Each band within 0.12 eV of an edge is calculated out to 0.4 Å⁻¹ from it, and interpolated smoothly between the calculated directions. The conductivity mass is from the carriers' mean squared speed in those bands, by Boltzmann's weights. Their kT is set to two fifths of the phonons' energy, so that a parabolic band's current would be carried at that energy.", "For the coupling and the range of masses, a band is taken as a parabola in each direction, which understates α and the polaron's mass where it flattens further out. Where it doesn't reach the phonons' energy, the parabola is fitted where it comes nearest to that, and is rough. In the coupling, a split-off band counts by its Boltzmann factor at 300 K, or is left out if it's over 0.04 eV away and flat in some direction. A polaron's mass is the conductivity mass times the factor that Feynman's whole solution gives for the ellipsoid that best fits its band.", "The remaining notes are on the crystal's structure and ground state.", "Learned potentials relaxed some other structures of this formula and put them higher, and DFT didn't calculate them, so one may still be lower."]}, "run_times": {"this_property": ["r²SCAN DFPT Γ-point phonons, permittivity and Born charges with their ground state (14 atoms, 72 k-points, further k-points of its own for the field's response): 40 s on 16 vCPUs (AMD EPYC).", "r²SCAN single point with band energies, 2 runs (14 atoms, 48 k-points, bands at 56 k-points): 15 s each on 4 vCPUs (AMD EPYC).", "Together these used 13 vCPU-minutes."]}}